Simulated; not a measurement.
{"formula": "BaMg2Se3", "space_group": "Immm", "property": "Seebeck coefficient against doping and temperature", "of": {"carriers": "electrons"}, "method": {"name": "Boltzmann equation at a constant relaxation time, on HSE06's bands with spin–orbit coupling, as our own script fitted them to its levels and r²SCAN's", "program": "The DFT code and BoltzTraP2 26.3.1", "known_error": "In our only tests with gaps over 1 eV in r²SCAN, on three oxides and TiCoSb, whose gaps reach 2.2 eV, it fell short of all 14 measured coefficients, typically by a third."}, "notes": ["BoltzTraP2 interpolated the bands from 170 k-points that symmetry leaves distinct, and misses further points near the edges by about 1 meV.", "Each mass is that of one parabolic band with as many electrons and the same conductivity or Seebeck coefficient.", "The values without an axis are for grains of all orientations side by side.", "While one sign of carrier conducts, the coefficient depends on how the relaxation time changes with energy, and not on its length. The second set of values has scattering in proportion to the density of states, which in doped crystals missed measurements by more, nearly always falling short, and sometimes had the wrong sign.", "The highest power factor is sought among the dopings of 10¹⁷ to 10²¹ per cm³ that give the coefficient the carriers' own sign, and leave the Fermi level within 0.5 eV of the gap.", "Doping only moves the Fermi level in the static crystal's bands, which is crude at 10²¹ per cm³. Phonon drag and polarons are left out, and whether the crystal can be so doped or so heated isn't calculated.", "The remaining notes are on the crystal's structure and ground state.", "The gap in r²SCAN+rVV10 is typically 20 to 30% too narrow, by our tests."], "caution": "Some of these results are doubtful; see the notes after them.", "structure": {"cell": {"a": 4.222, "b": 5.46, "c": 13.593}, "sites": [["Ba", "2a", 0, 0, 0], ["Mg", "4i", 0, 0, 0.31], ["Se", "2c", 0.5, 0.5, 0], ["Se", "4j", 0.5, 0, 0.1963]], "relaxed_in": "r²SCAN+rVV10", "starting_structure": "a calculated one from the Alexandria database"}, "values": {"net_doping_per_cm3": [1e+18, 1e+19, 1e+20, 1e+21], "seebeck_coefficient_microvolt_per_K": {"300 K": [-381, -192, -59, null], "600 K": [-472, -277, -110, null], "900 K": [-527, -331, -152, null]}, "seebeck_coefficient_with_scattering_by_density_of_states_microvolt_per_K": {"300 K": [-331, -149, -35, null], "600 K": [-420, -228, -71, null], "900 K": [-472, -276, -102, null]}, "seebeck_coefficient_by_axis_microvolt_per_K": {"a": {"300 K": [-382, -193, -61, null], "600 K": [-474, -280, -114, null], "900 K": [-532, -336, -158, null]}, "b": {"300 K": [-381, -192, -58, null], "600 K": [-471, -276, -109, null], "900 K": [-525, -329, -149, null]}, "c": {"300 K": [-380, -192, -58, null], "600 K": [-470, -275, -107, null], "900 K": [-523, -327, -146, null]}}, "conductivity_over_relaxation_time_1e18_per_ohm_m_s": {"300 K": [0.067, 0.66, 6.1, null], "600 K": [0.064, 0.63, 6.0, null], "900 K": [0.061, 0.61, 5.7, null]}, "conductivity_over_relaxation_time_by_axis_1e18_per_ohm_m_s": {"a": {"300 K": [0.078, 0.78, 7.3, null], "600 K": [0.076, 0.75, 7.2, null], "900 K": [0.073, 0.73, 7.0, null]}, "b": {"300 K": [0.05, 0.5, 4.5, null], "600 K": [0.047, 0.47, 4.4, null], "900 K": [0.045, 0.45, 4.2, null]}, "c": {"300 K": [0.073, 0.72, 6.5, null], "600 K": [0.069, 0.68, 6.3, null], "900 K": [0.065, 0.64, 6.0, null]}}, "fermi_level_above_the_conduction_band_bottom_eV": {"300 K": [-0.05, 0.02, 0.18, null], "600 K": [-0.15, -0.03, 0.16, null], "900 K": [-0.28, -0.1, 0.14, null]}, "conductivity_mass_in_electron_masses": {"300 K": [0.42, 0.42, 0.46, null], "600 K": [0.44, 0.44, 0.47, null], "900 K": [0.46, 0.47, 0.49, null]}, "seebeck_mass_in_electron_masses": {"300 K": [0.42, 0.42, 0.43, null], "600 K": [0.42, 0.42, 0.44, null], "900 K": [0.43, 0.43, 0.45, null]}, "highest_power_factor_over_relaxation_time_1e10_W_per_m_K2_s": {"300 K": 2.7, "600 K": 7.4, "900 K": 13}, "doping_at_that_power_factor_per_cm3": {"300 K": 2e+19, "600 K": 7e+19, "900 K": 1e+20}, "seebeck_coefficient_at_that_power_factor_microvolt_per_K": {"300 K": -132, "600 K": -134, "900 K": -134}, "gap_of_these_bands_eV": 2.38}, "ground_state": {"method": "r²SCAN+rVV10", "program": "dft", "energy_above_hull_meV_per_atom": 34, "magnetic_order": "none"}, "notes_on_the_results": {"notes": ["The bands are r²SCAN's, corrected by a fit to HSE06's own levels at 46 k-points. Near the edges the fit misses a point that is left out of it by about 2 meV, on average.", "The bands have a gap of 2.38 eV, against a gap of 1.98 eV in r²SCAN with spin–orbit coupling.", "Within 0.3 eV of their bottom, the conduction bands have minima at the zone-boundary point k = (0, 0, 1) (one valley). Here k is in the reciprocal axes of the conventional cell. Valleys with a barrier of under 15 meV between them count as one.", "A null Seebeck coefficient at one doping is where the Fermi level would lie over 0.5 eV beyond the gap, which wasn't calculated."]}, "run_times": {"this_property": ["r²SCAN single point, 2 runs (6 atoms): 9 s (72 k-points) and 12 s (240 k-points) on 4 vCPUs (AMD EPYC).", "r²SCAN single point with band energies, 2 runs (6 atoms, 72 k-points): 6 s (bands at 8 k-points) and 18 s (bands at 78 k-points) on 4 vCPUs (AMD EPYC).", "r²SCAN+SOC single point with band energies, 3 runs (6 atoms, 72 k-points): from 7 s (bands at 50 k-points) to 19 s (bands at 100 k-points) on 16 vCPUs (AMD EPYC), summing to 35 s.", "r²SCAN+SOC single point with band energies, 2 runs (6 atoms, 72 k-points): 12 s (bands at 4 k-points) and 13 s (bands at 12 k-points) on 4 vCPUs (AMD EPYC).", "Gaussian-process model of a hybrid's correction to the bands, 3 runs: 1 s each on 4 vCPUs (AMD EPYC), summing to 3 s.", "HSE06+SOC single point with band energies, 2 runs (6 atoms, 40 k-points, light settings): 37 s (bands at 15 k-points) and 58 s (bands at 19 k-points) on 16 vCPUs (AMD EPYC).", "BoltzTraP2, band interpolation and Boltzmann transport (6 atoms, 6 bands, 170 irreducible k-points): 4 s on 4 vCPUs (AMD EPYC).", "BoltzTraP2, band interpolation and search for valleys (6 atoms, 6 bands, 170 irreducible k-points): 2 s on 4 vCPUs (AMD EPYC).", "Together these used 40 vCPU-minutes."]}}